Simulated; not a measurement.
{"formula": "BiTaO4", "space_group": "Pnna", "property": "elastic stiffness", "method": {"name": "r²SCAN, from the stresses under strains of about 1% with the atoms relaxed, at 0 K", "program": "dft", "known_error": "In our tests of r²SCAN on semiconductors and insulators without moments, the bulk modulus was typically 6% from the measured one (167 crystals), and the shear modulus 4%, mostly too high (57)."}, "notes": ["The constants are the independent ones, in Voigt's notation, with x along a and y in the plane of a and b.", "The first three moduli are a polycrystal's, as Hill's means of Reuss's and Voigt's bounds, and they give the sound speeds and the Debye temperature. The hydrostatic bulk modulus is a single crystal's, in the limit of zero pressure. The minimum conductivity is Cahill's estimate of what vibrations alone would carry in the same solid fully disordered, at high temperature, and isn't the crystal's.", "An elastically stable crystal can still have unstable vibrations.", "The values leave out spin–orbit coupling.", "The remaining notes are on the crystal's structure and ground state.", "With spin–orbit coupling a gap in r²SCAN is usually too narrow, so it needn't be nearer the real one than the gap without."], "structure": {"cell": {"a": 5.66, "b": 11.8, "c": 4.984}, "sites": [["Bi", "4c", 0.25, 0, 0.2209], ["Ta", "4d", 0.6363, 0.25, 0.25], ["O", "8e", 0.0848, 0.0977, 0.9123], ["O", "8e", 0.1435, 0.6959, 0.0059]], "relaxed_in": "r²SCAN", "starting_structure": "a measured one from the Crystallography Open Database"}, "values": {"bulk_modulus_GPa": 105, "shear_modulus_GPa": 48.7, "young_modulus_GPa": 126, "poisson_ratio": 0.3, "elastically_stable": true, "elastic_constants_GPa": {"C11": 207, "C12": 45.5, "C13": 77.8, "C22": 191, "C23": 67.6, "C33": 164, "C44": 43.2, "C55": 51.6, "C66": 33.5}, "density_g_per_cm3": 9.06, "hydrostatic_bulk_modulus_GPa": 105, "bulk_modulus_bounds_GPa": [105, 105], "shear_modulus_bounds_GPa": [46.9, 50.5], "universal_anisotropy_index": 0.38, "bulk_over_shear_modulus": 2.15, "young_moduli_along_x_y_z_GPa": [169, 162, 121], "linear_compressibilities_along_x_y_z_per_TPa": [2.82, 3.37, 3.36], "longitudinal_sound_speed_km_per_s": 4.33, "transverse_sound_speed_km_per_s": 2.32, "mean_sound_speed_km_per_s": 2.59, "debye_temperature_K": 321, "minimum_lattice_thermal_conductivity_W_per_m_K": 0.86}, "measured": ["Measured on BiTaO4 (phase not stated): density 9.149 g/cm³ (from XRD lattice parameters)."], "ground_state": {"method": "r²SCAN", "program": "dft", "energy_above_hull_meV_per_atom": 0, "magnetic_order": "none"}, "notes_on_the_results": {"notes": ["The remaining notes are on the crystal's structure and ground state.", "Without spin–orbit coupling, a wide gap in r²SCAN of an oxide of Bi is typically within about 10% of the measured edge of absorption."]}, "run_times": {"this_property": ["r²SCAN relaxation in a fixed cell for the elastic constants, 7 runs (24 atoms, 60 k-points): from 30 s (4 steps) to 2.1 min (7 steps) on 16 vCPUs, summing to 9.2 min."]}}